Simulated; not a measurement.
{"material": "amorphous Sc₀.₆Ge₀.₄O₁.₂₄N₀.₃₁ on 4H-SiC", "family": "amorphous insulators on GaN and silicon carbide", "design": {"channel": "4H-SiC", "host": "Sc", "guest": "Ge", "share": 0.4, "nitrogen": 0.2}, "what": "one periodic stack of amorphous Sc₀.₆Ge₀.₄O₁.₂₄N₀.₃₁ and 4H-SiC(0001), with two interfaces", "formula": "Sc25C120Ge17H24N15O61Si120", "method": "Quenched from the melt with the learned potential PET-MAD, and partly relaxed in r²SCAN with the channel's inner planes held. The barriers use this stack's line-up, HSE06 edges for the channel, and dielectric-dependent PBE0 edges for the vibrating glass. The channel is two mirrored halves, whose backs are capped with hydrogen and face each other across a gap.", "check_against_measurements": {"summary": "Barriers for holes were compared with 18 photoemission values from three groups, mostly of simple oxides on GaN. A change of insulator within one group's values was 0.63 eV off, against 1.03 eV for predicting no change, but among the metal oxides alone it was hardly better than predicting no change. Barriers for electrons failed the same check (1.6 eV off, no better than no change), and oxynitrides, the interface's own dipole and the other properties are unchecked.", "properties": {"barrier for holes": {"bar": "missed, with an error in a change of 0.63 eV, where 0.5 was allowed and predicting no change gives 1.03", "least_change_taken_as_resolved": "0.65 eV"}}, "failed": {"barrier for electrons": "an error in a change of 1.63 eV, against a bar of 0.50 and 1.60 for predicting no change"}}, "known_limit": "Against 12 measured cases on GaN and SiC, ten of this method's conduction edges were within about 0.8 eV, as often high as low. MgO's was about 3 eV too low, and that of an oxide of Al and Ti 1.5 eV too high. So a change in the barrier for electrons between insulators was no better than predicting none.", "caveats": ["By our own rule, a cell is partly crystallised if its cations' strongest Bragg peak is over half a perfect crystal's. Glassy ones have 0.15 to 0.4 of it, and some lie between.", "The hybrid's gaps of these glasses can miss those of real films by about 2 eV either way. Silica's is 9.9 eV against a measured 8.9 (Afanas'ev and Stesmans, 2000), and MgO's barriers on GaN are 2.3 eV for holes and 0.1 for electrons, against a measured 1.2 and 2.8 (Supardan and colleagues, 2019)."], "quench_ps": 13.8, "partly_crystallised": false, "strongest_bragg_peak_of_the_cations": 0.323, "barriers_ev": {"electrons": 0.122, "holes": 1.463}, "r2scan_gap_at_one_k_point_ev": 2.388, "largest_force_left_ev_angstrom": 0.063, "structure_from_learned_potential": {"lattice_angstrom": [[9.228, 5.328, 0.0], [-9.228, 5.328, 0.0], [0.0, 0.0, 44.811]], "sites_fractional": [["Si", 0.9942, 0.4992, 0.6107], ["Si", 0.1643, 0.8365, 0.6128], ["Si", 0.997, 0.0031, 0.6102], ["Si", 0.1641, 0.3391, 0.613], ["Si", 0.336, 0.6689, 0.6125], ["Si", 0.3298, 0.1693, 0.6127], ["Si", 0.5061, 0.5053, 0.6125], ["Si", 0.6671, 0.8387, 0.6116], ["Si", 0.4965, 0.0026, 0.613], ["Si", 0.6628, 0.332, 0.6099], ["Si", 0.8343, 0.6688, 0.6086], ["Si", 0.8292, 0.1656, 0.6113], ["C", 0.1652, 0.6668, 0.5994], ["C", 0.3313, 0.0014, 0.5982], ["C", 0.1656, 0.1728, 0.5982], ["C", 0.3346, 0.5019, 0.5985], ["C", 0.4978, 0.8364, 0.5982], ["C", 0.4981, 0.3352, 0.5974], ["C", 0.6682, 0.6714, 0.5971], ["C", 0.8314, 0.0028, 0.5964], ["C", 0.6633, 0.1655, 0.5972], ["C", 0.8311, 0.4995, 0.5965], ["C", 0.0005, 0.8359, 0.5969], ["C", 0.9971, 0.3343, 0.5984], ["Si", 0.1667, 0.6669, 0.5559], ["Si", 0.3332, 0.0003, 0.5559], ["Si", 0.1671, 0.1685, 0.5558], ["Si", 0.3337, 0.5, 0.5559], ["Si", 0.4994, 0.8341, 0.5558], ["Si", 0.499, 0.3334, 0.5555], ["Si", 0.6665, 0.6675, 0.5552], ["Si", 0.8328, 0.0004, 0.555], ["Si", 0.6654, 0.1655, 0.5553], ["Si", 0.8329, 0.4995, 0.5546], ["Si", 0.0005, 0.8341, 0.5551], ["Si", 0.9996, 0.3331, 0.5555], ["C", 0.1667, 0.5, 0.5414], ["C", 0.3333, 0.8333, 0.5414], ["C", 0.1667, 1.0, 0.5414], ["C", 0.3333, 0.3333, 0.5414], ["C", 0.5, 0.6667, 0.5414], ["C", 0.5, 0.1667, 0.5414], ["C", 0.6667, 0.5, 0.5414], ["C", 0.8333, 0.8333, 0.5414], ["C", 0.6667, 1.0, 0.5414], ["C", 0.8333, 0.3333, 0.5414], ["C", 0.0, 0.6667, 0.5414], ["C", 0.0, 0.1667, 0.5414], ["Si", 0.1667, 0.5, 0.4992], ["Si", 0.3333, 0.8333, 0.4992], ["Si", 0.1667, 1.0, 0.4992], ["Si", 0.3333, 0.3333, 0.4992], ["Si", 0.5, 0.6667, 0.4992], ["Si", 0.5, 0.1667, 0.4992], ["Si", 0.6667, 0.5, 0.4992], ["Si", 0.8333, 0.8333, 0.4992], ["Si", 0.6667, 1.0, 0.4992], ["Si", 0.8333, 0.3333, 0.4992], ["Si", 0.0, 0.6667, 0.4992], ["Si", 0.0, 0.1667, 0.4992], ["C", 0.1667, 0.6667, 0.4851], ["C", 0.3333, 0.0, 0.4851], ["C", 0.1667, 0.1667, 0.4851], ["C", 0.3333, 0.5, 0.4851], ["C", 0.5, 0.8333, 0.4851], ["C", 0.5, 0.3333, 0.4851], ["C", 0.6667, 0.6667, 0.4851], ["C", 0.8333, 0.0, 0.4851], ["C", 0.6667, 0.1667, 0.4851], ["C", 0.8333, 0.5, 0.4851], ["C", 0.0, 0.8333, 0.4851], ["C", 0.0, 0.3333, 0.4851], ["Si", 0.1667, 0.6667, 0.443], ["Si", 0.3333, 0.0, 0.443], ["Si", 0.1667, 0.1667, 0.443], ["Si", 0.3333, 0.5, 0.443], ["Si", 0.5, 0.8333, 0.443], ["Si", 0.5, 0.3333, 0.443], ["Si", 0.6667, 0.6667, 0.443], ["Si", 0.8333, 0.0, 0.443], ["Si", 0.6667, 0.1667, 0.443], ["Si", 0.8333, 0.5, 0.443], ["Si", 0.0, 0.8333, 0.443], ["Si", 0.0, 0.3333, 0.443], ["C", 1.0, 0.5, 0.4291], ["C", 0.1667, 0.8333, 0.4291], ["C", 0.0, 0.0, 0.4291], ["C", 0.1667, 0.3333, 0.4291], ["C", 0.3333, 0.6667, 0.4291], ["C", 0.3333, 0.1667, 0.4291], ["C", 0.5, 0.5, 0.4291], ["C", 0.6667, 0.8333, 0.4291], ["C", 0.5, 1.0, 0.4291], ["C", 0.6667, 0.3333, 0.4291], ["C", 0.8333, 0.6667, 0.4291], ["C", 0.8333, 0.1667, 0.4291], ["Si", 1.0, 0.5, 0.3868], ["Si", 0.1667, 0.8333, 0.3868], ["Si", 0.0, 0.0, 0.3868], ["Si", 0.1667, 0.3333, 0.3868], ["Si", 0.3333, 0.6667, 0.3868], ["Si", 0.3333, 0.1667, 0.3868], ["Si", 0.5, 0.5, 0.3868], ["Si", 0.6667, 0.8333, 0.3868], ["Si", 0.5, 1.0, 0.3868], ["Si", 0.6667, 0.3333, 0.3868], ["Si", 0.8333, 0.6667, 0.3868], ["Si", 0.8333, 0.1667, 0.3868], ["C", 0.1667, 0.6667, 0.3727], ["C", 0.3333, 0.0, 0.3727], ["C", 0.1667, 0.1667, 0.3727], ["C", 0.3333, 0.5, 0.3727], ["C", 0.5, 0.8333, 0.3727], ["C", 0.5, 0.3333, 0.3727], ["C", 0.6667, 0.6667, 0.3727], ["C", 0.8333, 0.0, 0.3727], ["C", 0.6667, 0.1667, 0.3727], ["C", 0.8333, 0.5, 0.3727], ["C", 0.0, 0.8333, 0.3727], ["C", 0.0, 0.3333, 0.3727], ["H", 0.1667, 0.6667, 0.3488], ["H", 0.3333, 0.0, 0.3488], ["H", 0.1667, 0.1667, 0.3488], ["H", 0.3333, 0.5, 0.3488], ["H", 0.5, 0.8333, 0.3488], ["H", 0.5, 0.3333, 0.3488], ["H", 0.6667, 0.6667, 0.3488], ["H", 0.8333, 0.0, 0.3488], ["H", 0.6667, 0.1667, 0.3488], ["H", 0.8333, 0.5, 0.3488], ["H", 0.0, 0.8333, 0.3488], ["H", 0.0, 0.3333, 0.3488], ["Si", 0.9999, 0.5025, 0.0006], ["Si", 0.1665, 0.8345, 0.9992], ["Si", 0.007, 0.0052, 0.9986], ["Si", 0.171, 0.3351, 0.9992], ["Si", 0.3363, 0.6704, 0.0001], ["Si", 0.3363, 0.1689, 0.0009], ["Si", 0.5038, 0.5034, 0.9994], ["Si", 0.6695, 0.8364, 0.9988], ["Si", 0.4988, 0.0012, 0.9997], ["Si", 0.6681, 0.336, 0.9995], ["Si", 0.8365, 0.6729, 0.9996], ["Si", 0.8345, 0.168, 0.9999], ["C", 0.168, 0.6681, 0.0139], ["C", 0.3336, 0.0012, 0.0141], ["C", 0.1703, 0.17, 0.0143], ["C", 0.3361, 0.5025, 0.0132], ["C", 0.5033, 0.837, 0.0137], ["C", 0.5024, 0.3362, 0.0138], ["C", 0.6685, 0.6698, 0.0138], ["C", 0.8366, 0.0019, 0.0131], ["C", 0.6671, 0.1686, 0.0133], ["C", 0.8331, 0.503, 0.0138], ["C", 0.002, 0.8367, 0.0137], ["C", 0.0029, 0.3354, 0.0131], ["Si", 0.1669, 0.667, 0.056], ["Si", 0.3331, 1.0, 0.0561], ["Si", 0.167, 0.167, 0.0562], ["Si", 0.3338, 0.5003, 0.0558], ["Si", 0.5008, 0.8341, 0.0559], ["Si", 0.5005, 0.334, 0.0561], ["Si", 0.667, 0.6674, 0.0559], ["Si", 0.8338, 1.0, 0.0556], ["Si", 0.6665, 0.1669, 0.0559], ["Si", 0.833, 0.5006, 0.056], ["Si", 0.0003, 0.834, 0.0558], ["Si", 0.0007, 0.3335, 0.0558], ["C", 0.1667, 0.5, 0.0701], ["C", 0.3333, 0.8333, 0.0701], ["C", 0.1667, 1.0, 0.0701], ["C", 0.3333, 0.3333, 0.0701], ["C", 0.5, 0.6667, 0.0701], ["C", 0.5, 0.1667, 0.0701], ["C", 0.6667, 0.5, 0.0701], ["C", 0.8333, 0.8333, 0.0701], ["C", 0.6667, 1.0, 0.0701], ["C", 0.8333, 0.3333, 0.0701], ["C", 0.0, 0.6667, 0.0701], ["C", 0.0, 0.1667, 0.0701], ["Si", 0.1667, 0.5, 0.1124], ["Si", 0.3333, 0.8333, 0.1124], ["Si", 0.1667, 1.0, 0.1124], ["Si", 0.3333, 0.3333, 0.1124], ["Si", 0.5, 0.6667, 0.1124], ["Si", 0.5, 0.1667, 0.1124], ["Si", 0.6667, 0.5, 0.1124], ["Si", 0.8333, 0.8333, 0.1124], ["Si", 0.6667, 1.0, 0.1124], ["Si", 0.8333, 0.3333, 0.1124], ["Si", 0.0, 0.6667, 0.1124], ["Si", 0.0, 0.1667, 0.1124], ["C", 0.1667, 0.6667, 0.1265], ["C", 0.3333, 0.0, 0.1265], ["C", 0.1667, 0.1667, 0.1265], ["C", 0.3333, 0.5, 0.1265], ["C", 0.5, 0.8333, 0.1265], ["C", 0.5, 0.3333, 0.1265], ["C", 0.6667, 0.6667, 0.1265], ["C", 0.8333, 0.0, 0.1265], ["C", 0.6667, 0.1667, 0.1265], ["C", 0.8333, 0.5, 0.1265], ["C", 0.0, 0.8333, 0.1265], ["C", 0.0, 0.3333, 0.1265], ["Si", 0.1667, 0.6667, 0.1686], ["Si", 0.3333, 0.0, 0.1686], ["Si", 0.1667, 0.1667, 0.1686], ["Si", 0.3333, 0.5, 0.1686], ["Si", 0.5, 0.8333, 0.1686], ["Si", 0.5, 0.3333, 0.1686], ["Si", 0.6667, 0.6667, 0.1686], ["Si", 0.8333, 0.0, 0.1686], ["Si", 0.6667, 0.1667, 0.1686], ["Si", 0.8333, 0.5, 0.1686], ["Si", 0.0, 0.8333, 0.1686], ["Si", 0.0, 0.3333, 0.1686], ["C", 1.0, 0.5, 0.1825], ["C", 0.1667, 0.8333, 0.1825], ["C", 0.0, 0.0, 0.1825], ["C", 0.1667, 0.3333, 0.1825], ["C", 0.3333, 0.6667, 0.1825], ["C", 0.3333, 0.1667, 0.1825], ["C", 0.5, 0.5, 0.1825], ["C", 0.6667, 0.8333, 0.1825], ["C", 0.5, 1.0, 0.1825], ["C", 0.6667, 0.3333, 0.1825], ["C", 0.8333, 0.6667, 0.1825], ["C", 0.8333, 0.1667, 0.1825], ["Si", 1.0, 0.5, 0.2248], ["Si", 0.1667, 0.8333, 0.2248], ["Si", 0.0, 0.0, 0.2248], ["Si", 0.1667, 0.3333, 0.2248], ["Si", 0.3333, 0.6667, 0.2248], ["Si", 0.3333, 0.1667, 0.2248], ["Si", 0.5, 0.5, 0.2248], ["Si", 0.6667, 0.8333, 0.2248], ["Si", 0.5, 1.0, 0.2248], ["Si", 0.6667, 0.3333, 0.2248], ["Si", 0.8333, 0.6667, 0.2248], ["Si", 0.8333, 0.1667, 0.2248], ["C", 0.1667, 0.6667, 0.2388], ["C", 0.3333, 0.0, 0.2388], ["C", 0.1667, 0.1667, 0.2388], ["C", 0.3333, 0.5, 0.2388], ["C", 0.5, 0.8333, 0.2388], ["C", 0.5, 0.3333, 0.2388], ["C", 0.6667, 0.6667, 0.2388], ["C", 0.8333, 0.0, 0.2388], ["C", 0.6667, 0.1667, 0.2388], ["C", 0.8333, 0.5, 0.2388], ["C", 0.0, 0.8333, 0.2388], ["C", 0.0, 0.3333, 0.2388], ["H", 0.1667, 0.6667, 0.2627], ["H", 0.3333, 0.0, 0.2627], ["H", 0.1667, 0.1667, 0.2627], ["H", 0.3333, 0.5, 0.2627], ["H", 0.5, 0.8333, 0.2627], ["H", 0.5, 0.3333, 0.2627], ["H", 0.6667, 0.6667, 0.2627], ["H", 0.8333, 0.0, 0.2627], ["H", 0.6667, 0.1667, 0.2627], ["H", 0.8333, 0.5, 0.2627], ["H", 0.0, 0.8333, 0.2627], ["H", 0.0, 0.3333, 0.2627], ["O", 0.1831, 0.3276, 0.9623], ["Ge", 0.3743, 0.3492, 0.8904], ["O", 0.6209, 0.6911, 0.714], ["O", 0.1508, 0.5896, 0.6959], ["N", 0.1674, 0.3708, 0.6524], ["O", 0.7108, 0.5598, 0.7979], ["Sc", 0.1848, 0.7629, 0.8331], ["O", 0.6625, 0.1367, 0.912], ["O", 0.8522, 0.9536, 0.8161], ["O", 0.1056, 0.72, 0.7466], ["O", 0.147, 0.7826, 0.8751], ["O", 0.7125, 0.5808, 0.8597], ["Sc", 0.037, 0.4864, 0.7396], ["Sc", 0.6865, 0.5168, 0.9373], ["Sc", 0.4946, 0.6635, 0.9359], ["N", 0.3246, 0.0102, 0.8289], ["N", 0.2253, 0.1854, 0.9057], ["O", 0.5402, 0.3477, 0.9071], ["Ge", 0.4955, 0.187, 0.6669], ["Ge", 0.2139, 0.0796, 0.8142], ["O", 0.1189, 0.518, 0.8448], ["Ge", 0.3493, 0.0975, 0.7252], ["N", 0.3281, 0.163, 0.6507], ["Sc", 0.5536, 0.9658, 0.8806], ["O", 0.9247, 0.8722, 0.6986], ["O", 0.8305, 0.4155, 0.8359], ["Sc", 0.7205, 0.7221, 0.6738], ["Sc", 0.8793, 0.7886, 0.7996], ["Ge", 0.7992, 0.4883, 0.6666], ["O", 0.9199, 0.2084, 0.8611], ["Sc", 0.7965, 0.9062, 0.7295], ["O", 0.206, 0.4741, 0.7526], ["Ge", 0.5166, 0.1025, 0.8208], ["O", 0.1096, 0.0592, 0.8458], ["O", 0.8619, 0.037, 0.9113], ["O", 0.5134, 0.7731, 0.769], ["N", 0.5925, 0.9951, 0.8049], ["O", 0.6587, 0.3375, 0.9624], ["O", 0.3412, 0.6649, 0.65], ["Sc", 0.4135, 0.6376, 0.7346], ["N", 0.5215, 0.5262, 0.6508], ["N", 0.6612, 0.3315, 0.6484], ["O", 0.9172, 0.2565, 0.8029], ["N", 0.5076, 0.2381, 0.7061], ["Ge", 0.9615, 0.3504, 0.8378], ["O", 0.2137, 0.1497, 0.7262], ["O", 0.8557, 0.787, 0.756], ["O", 0.8338, 0.6518, 0.6455], ["N", 0.7879, 0.0456, 0.7575], ["O", 0.968, 0.338, 0.9133], ["Ge", 0.7942, 0.0636, 0.7965], ["Ge", 0.4699, 0.7865, 0.8082], ["O", 0.8289, 0.1698, 0.9639], ["Ge", 0.9917, 0.5013, 0.9266], ["O", 0.3384, 0.1748, 0.9633], ["O", 0.6827, 0.888, 0.8661], ["Ge", 0.2329, 0.8633, 0.7693], ["Sc", 0.6411, 0.3647, 0.8669], ["Sc", 0.9065, 0.019, 0.8653], ["O", 0.5848, 0.2812, 0.803], ["O", 0.4483, 0.7881, 0.9068], ["Sc", 0.1335, 0.007, 0.6746], ["Sc", 0.9425, 0.7296, 0.7249], ["O", 0.9647, 0.4846, 0.6492], ["Ge", 0.8304, 0.1693, 0.9255], ["Sc", 0.4901, 0.4485, 0.8061], ["N", 0.7824, 0.5499, 0.702], ["Ge", 0.056, 0.4203, 0.6762], ["Ge", 0.7707, 0.4328, 0.7989], ["O", 0.8752, 0.4553, 0.7685], ["Sc", 0.2749, 0.6196, 0.8799], ["Sc", 0.5679, 0.9712, 0.7457], ["O", 0.1692, 0.8285, 0.9632], ["O", 0.5152, 0.5115, 0.9624], ["Sc", 0.504, 0.1612, 0.935], ["O", 0.2451, 0.9404, 0.7018], ["O", 0.8346, 0.6813, 0.9627], ["O", 0.4193, 0.8088, 0.7159], ["O", 0.3611, 0.4648, 0.7038], ["N", 0.3949, 0.0226, 0.757], ["N", 0.6719, 0.8524, 0.6493], ["Sc", 0.2443, 0.309, 0.7542], ["O", 0.1623, 0.8384, 0.6493], ["O", 0.2756, 0.2486, 0.7962], ["Sc", 0.5592, 0.4594, 0.7175], ["O", 0.4423, 0.3394, 0.8528], ["O", 0.3497, 0.6813, 0.9636], ["O", 0.1657, 0.624, 0.9159], ["O", 0.4825, 0.9993, 0.963], ["O", 0.8237, 0.1634, 0.6481], ["O", 0.9663, 0.8773, 0.8912], ["Sc", 0.8531, 0.8655, 0.9342], ["Sc", 0.5954, 0.6734, 0.8697], ["N", 0.3927, 0.5245, 0.8923], ["O", 0.3929, 0.7864, 0.8469], ["O", 0.8591, 0.529, 0.9077], ["O", 0.9975, 0.0017, 0.6457], ["O", 0.2836, 0.7607, 0.7935], ["N", 0.0244, 0.0154, 0.9603], ["O", 0.3695, 0.001, 0.9067], ["O", 0.9505, 0.3308, 0.7065], ["O", 0.6956, 0.0045, 0.7042], ["O", 0.1177, 0.9336, 0.7861], ["Ge", 0.3553, 0.4983, 0.6655], ["O", 0.4595, 0.4467, 0.7579], ["Sc", 0.2969, 0.7987, 0.6814], ["Sc", 0.1996, 0.9944, 0.882], ["Sc", 0.9253, 0.6895, 0.8732], ["O", 0.6756, 0.6812, 0.9137], ["O", 0.9826, 0.4998, 0.9646], ["O", 0.6709, 0.8313, 0.9618], ["Sc", 0.3113, 0.8244, 0.9366], ["Ge", 0.1795, 0.1729, 0.9452], ["N", 0.5048, 0.0136, 0.6537], ["Ge", 0.6733, 0.0071, 0.6661], ["O", 0.499, 0.6371, 0.8207], ["O", 0.9797, 0.7231, 0.8279], ["O", 0.5933, 0.156, 0.8566]]}, "structure_after_r2scan": {"lattice_angstrom": [[9.228, 5.328, 0.0], [-9.228, 5.328, 0.0], [0.0, 0.0, 44.811]], "sites_fractional": [["Si", 0.9938, 0.4968, 0.6107], ["Si", 0.1642, 0.8335, 0.6128], ["Si", 0.9968, 0.0008, 0.6103], ["Si", 0.1631, 0.3357, 0.6129], ["Si", 0.3351, 0.6658, 0.6127], ["Si", 0.3292, 0.1659, 0.6129], ["Si", 0.5056, 0.5023, 0.6126], ["Si", 0.6673, 0.8362, 0.6117], ["Si", 0.4965, 0.9997, 0.6131], ["Si", 0.6625, 0.3297, 0.6102], ["Si", 0.8342, 0.666, 0.6089], ["Si", 0.8293, 0.1634, 0.6115], ["C", 0.165, 0.6645, 0.5995], ["C", 0.331, 0.999, 0.5982], ["C", 0.1653, 0.1701, 0.5982], ["C", 0.3341, 0.4995, 0.5986], ["C", 0.4974, 0.8335, 0.5984], ["C", 0.4976, 0.3326, 0.5976], ["C", 0.6682, 0.6688, 0.5974], ["C", 0.8315, 0.0009, 0.5964], ["C", 0.6633, 0.1637, 0.5974], ["C", 0.8309, 0.4974, 0.5966], ["C", 1.0, 0.8333, 0.597], ["C", 0.9966, 0.3322, 0.5984], ["Si", 0.1667, 0.6665, 0.556], ["Si", 0.3333, 0.9998, 0.5559], ["Si", 0.1671, 0.1681, 0.5558], ["Si", 0.3337, 0.4995, 0.5559], ["Si", 0.4993, 0.8337, 0.5558], ["Si", 0.4989, 0.3329, 0.5556], ["Si", 0.6668, 0.6673, 0.5553], ["Si", 0.8328, 0.0001, 0.5551], ["Si", 0.6654, 0.1653, 0.5554], ["Si", 0.8328, 0.4991, 0.5547], ["Si", 0.0004, 0.8336, 0.5552], ["Si", 0.9994, 0.3326, 0.5555], ["C", 0.1667, 0.5, 0.5414], ["C", 0.3333, 0.8333, 0.5414], ["C", 0.1667, 1.0, 0.5414], ["C", 0.3333, 0.3333, 0.5414], ["C", 0.5, 0.6667, 0.5414], ["C", 0.5, 0.1667, 0.5414], ["C", 0.6667, 0.5, 0.5414], ["C", 0.8333, 0.8333, 0.5414], ["C", 0.6667, 1.0, 0.5414], ["C", 0.8333, 0.3333, 0.5414], ["C", 0.0, 0.6667, 0.5414], ["C", 0.0, 0.1667, 0.5414], ["Si", 0.1667, 0.5, 0.4992], ["Si", 0.3333, 0.8333, 0.4992], ["Si", 0.1667, 1.0, 0.4992], ["Si", 0.3333, 0.3333, 0.4992], ["Si", 0.5, 0.6667, 0.4992], ["Si", 0.5, 0.1667, 0.4992], ["Si", 0.6667, 0.5, 0.4992], ["Si", 0.8333, 0.8333, 0.4992], ["Si", 0.6667, 1.0, 0.4992], ["Si", 0.8333, 0.3333, 0.4992], ["Si", 0.0, 0.6667, 0.4992], ["Si", 0.0, 0.1667, 0.4992], ["C", 0.1667, 0.6667, 0.4851], ["C", 0.3333, 0.0, 0.4851], ["C", 0.1667, 0.1667, 0.4851], ["C", 0.3333, 0.5, 0.4851], ["C", 0.5, 0.8333, 0.4851], ["C", 0.5, 0.3333, 0.4851], ["C", 0.6667, 0.6667, 0.4851], ["C", 0.8333, 0.0, 0.4851], ["C", 0.6667, 0.1667, 0.4851], ["C", 0.8333, 0.5, 0.4851], ["C", 0.0, 0.8333, 0.4851], ["C", 0.0, 0.3333, 0.4851], ["Si", 0.1667, 0.6667, 0.443], ["Si", 0.3333, 0.0, 0.443], ["Si", 0.1667, 0.1667, 0.443], ["Si", 0.3333, 0.5, 0.443], ["Si", 0.5, 0.8333, 0.443], ["Si", 0.5, 0.3333, 0.443], ["Si", 0.6667, 0.6667, 0.443], ["Si", 0.8333, 0.0, 0.443], ["Si", 0.6667, 0.1667, 0.443], ["Si", 0.8333, 0.5, 0.443], ["Si", 0.0, 0.8333, 0.443], ["Si", 0.0, 0.3333, 0.443], ["C", 1.0, 0.5, 0.4291], ["C", 0.1667, 0.8333, 0.4291], ["C", 0.0, 0.0, 0.4291], ["C", 0.1667, 0.3333, 0.4291], ["C", 0.3333, 0.6667, 0.4291], ["C", 0.3333, 0.1667, 0.4291], ["C", 0.5, 0.5, 0.4291], ["C", 0.6667, 0.8333, 0.4291], ["C", 0.5, 1.0, 0.4291], ["C", 0.6667, 0.3333, 0.4291], ["C", 0.8333, 0.6667, 0.4291], ["C", 0.8333, 0.1667, 0.4291], ["Si", 1.0, 0.5, 0.3868], ["Si", 0.1667, 0.8333, 0.3868], ["Si", 0.0, 0.0, 0.3868], ["Si", 0.1667, 0.3333, 0.3868], ["Si", 0.3333, 0.6667, 0.3868], ["Si", 0.3333, 0.1667, 0.3868], ["Si", 0.5, 0.5, 0.3868], ["Si", 0.6667, 0.8333, 0.3868], ["Si", 0.5, 1.0, 0.3868], ["Si", 0.6667, 0.3333, 0.3868], ["Si", 0.8333, 0.6667, 0.3868], ["Si", 0.8333, 0.1667, 0.3868], ["C", 0.1667, 0.6667, 0.3727], ["C", 0.3333, 0.0, 0.3727], ["C", 0.1667, 0.1667, 0.3727], ["C", 0.3333, 0.5, 0.3727], ["C", 0.5, 0.8333, 0.3727], ["C", 0.5, 0.3333, 0.3727], ["C", 0.6667, 0.6667, 0.3727], ["C", 0.8333, 0.0, 0.3727], ["C", 0.6667, 0.1667, 0.3727], ["C", 0.8333, 0.5, 0.3727], ["C", 0.0, 0.8333, 0.3727], ["C", 0.0, 0.3333, 0.3727], ["H", 0.1667, 0.6667, 0.3488], ["H", 0.3333, 0.0, 0.3488], ["H", 0.1667, 0.1667, 0.3488], ["H", 0.3333, 0.5, 0.3488], ["H", 0.5, 0.8333, 0.3488], ["H", 0.5, 0.3333, 0.3488], ["H", 0.6667, 0.6667, 0.3488], ["H", 0.8333, 0.0, 0.3488], ["H", 0.6667, 0.1667, 0.3488], ["H", 0.8333, 0.5, 0.3488], ["H", 0.0, 0.8333, 0.3488], ["H", 0.0, 0.3333, 0.3488], ["Si", 0.9989, 0.4997, 0.0007], ["Si", 0.1657, 0.8316, 0.9995], ["Si", 0.0059, 0.0023, 0.999], ["Si", 0.1702, 0.3324, 0.9993], ["Si", 0.3357, 0.6676, 0.0004], ["Si", 0.3353, 0.1664, 0.0011], ["Si", 0.5029, 0.5007, 0.9998], ["Si", 0.6686, 0.8337, 0.9991], ["Si", 0.4978, 0.9982, 0.0001], ["Si", 0.667, 0.333, 0.9999], ["Si", 0.8355, 0.6698, 1.0], ["Si", 0.8336, 0.1654, 1.0], ["C", 0.1673, 0.6654, 0.0139], ["C", 0.3327, 0.9991, 0.0143], ["C", 0.1696, 0.1677, 0.0144], ["C", 0.3351, 0.5, 0.0133], ["C", 0.5025, 0.8345, 0.0138], ["C", 0.5014, 0.3338, 0.014], ["C", 0.6678, 0.6674, 0.014], ["C", 0.8358, 0.9998, 0.0132], ["C", 0.6666, 0.1661, 0.0135], ["C", 0.8327, 0.5006, 0.0139], ["C", 0.0013, 0.8341, 0.0138], ["C", 0.0021, 0.333, 0.0131], ["Si", 0.1667, 0.6664, 0.056], ["Si", 0.3328, 0.9996, 0.0562], ["Si", 0.1669, 0.1666, 0.0562], ["Si", 0.3335, 0.4998, 0.0559], ["Si", 0.5008, 0.8337, 0.056], ["Si", 0.5003, 0.3335, 0.0561], ["Si", 0.6668, 0.6669, 0.056], ["Si", 0.8336, 0.9995, 0.0556], ["Si", 0.6663, 0.1664, 0.0559], ["Si", 0.8328, 0.5001, 0.0561], ["Si", 0.0001, 0.8335, 0.0559], ["Si", 0.0007, 0.3331, 0.0558], ["C", 0.1667, 0.5, 0.0701], ["C", 0.3333, 0.8333, 0.0701], ["C", 0.1667, 1.0, 0.0701], ["C", 0.3333, 0.3333, 0.0701], ["C", 0.5, 0.6667, 0.0701], ["C", 0.5, 0.1667, 0.0701], ["C", 0.6667, 0.5, 0.0701], ["C", 0.8333, 0.8333, 0.0701], ["C", 0.6667, 1.0, 0.0701], ["C", 0.8333, 0.3333, 0.0701], ["C", 0.0, 0.6667, 0.0701], ["C", 0.0, 0.1667, 0.0701], ["Si", 0.1667, 0.5, 0.1124], ["Si", 0.3333, 0.8333, 0.1124], ["Si", 0.1667, 1.0, 0.1124], ["Si", 0.3333, 0.3333, 0.1124], ["Si", 0.5, 0.6667, 0.1124], ["Si", 0.5, 0.1667, 0.1124], ["Si", 0.6667, 0.5, 0.1124], ["Si", 0.8333, 0.8333, 0.1124], ["Si", 0.6667, 1.0, 0.1124], ["Si", 0.8333, 0.3333, 0.1124], ["Si", 0.0, 0.6667, 0.1124], ["Si", 0.0, 0.1667, 0.1124], ["C", 0.1667, 0.6667, 0.1265], ["C", 0.3333, 0.0, 0.1265], ["C", 0.1667, 0.1667, 0.1265], ["C", 0.3333, 0.5, 0.1265], ["C", 0.5, 0.8333, 0.1265], ["C", 0.5, 0.3333, 0.1265], ["C", 0.6667, 0.6667, 0.1265], ["C", 0.8333, 0.0, 0.1265], ["C", 0.6667, 0.1667, 0.1265], ["C", 0.8333, 0.5, 0.1265], ["C", 0.0, 0.8333, 0.1265], ["C", 0.0, 0.3333, 0.1265], ["Si", 0.1667, 0.6667, 0.1686], ["Si", 0.3333, 0.0, 0.1686], ["Si", 0.1667, 0.1667, 0.1686], ["Si", 0.3333, 0.5, 0.1686], ["Si", 0.5, 0.8333, 0.1686], ["Si", 0.5, 0.3333, 0.1686], ["Si", 0.6667, 0.6667, 0.1686], ["Si", 0.8333, 0.0, 0.1686], ["Si", 0.6667, 0.1667, 0.1686], ["Si", 0.8333, 0.5, 0.1686], ["Si", 0.0, 0.8333, 0.1686], ["Si", 0.0, 0.3333, 0.1686], ["C", 1.0, 0.5, 0.1825], ["C", 0.1667, 0.8333, 0.1825], ["C", 0.0, 0.0, 0.1825], ["C", 0.1667, 0.3333, 0.1825], ["C", 0.3333, 0.6667, 0.1825], ["C", 0.3333, 0.1667, 0.1825], ["C", 0.5, 0.5, 0.1825], ["C", 0.6667, 0.8333, 0.1825], ["C", 0.5, 1.0, 0.1825], ["C", 0.6667, 0.3333, 0.1825], ["C", 0.8333, 0.6667, 0.1825], ["C", 0.8333, 0.1667, 0.1825], ["Si", 1.0, 0.5, 0.2248], ["Si", 0.1667, 0.8333, 0.2248], ["Si", 0.0, 0.0, 0.2248], ["Si", 0.1667, 0.3333, 0.2248], ["Si", 0.3333, 0.6667, 0.2248], ["Si", 0.3333, 0.1667, 0.2248], ["Si", 0.5, 0.5, 0.2248], ["Si", 0.6667, 0.8333, 0.2248], ["Si", 0.5, 1.0, 0.2248], ["Si", 0.6667, 0.3333, 0.2248], ["Si", 0.8333, 0.6667, 0.2248], ["Si", 0.8333, 0.1667, 0.2248], ["C", 0.1667, 0.6667, 0.2388], ["C", 0.3333, 0.0, 0.2388], ["C", 0.1667, 0.1667, 0.2388], ["C", 0.3333, 0.5, 0.2388], ["C", 0.5, 0.8333, 0.2388], ["C", 0.5, 0.3333, 0.2388], ["C", 0.6667, 0.6667, 0.2388], ["C", 0.8333, 0.0, 0.2388], ["C", 0.6667, 0.1667, 0.2388], ["C", 0.8333, 0.5, 0.2388], ["C", 0.0, 0.8333, 0.2388], ["C", 0.0, 0.3333, 0.2388], ["H", 0.1667, 0.6667, 0.2627], ["H", 0.3333, 0.0, 0.2627], ["H", 0.1667, 0.1667, 0.2627], ["H", 0.3333, 0.5, 0.2627], ["H", 0.5, 0.8333, 0.2627], ["H", 0.5, 0.3333, 0.2627], ["H", 0.6667, 0.6667, 0.2627], ["H", 0.8333, 0.0, 0.2627], ["H", 0.6667, 0.1667, 0.2627], ["H", 0.8333, 0.5, 0.2627], ["H", 0.0, 0.8333, 0.2627], ["H", 0.0, 0.3333, 0.2627], ["O", 0.1829, 0.323, 0.9624], ["Ge", 0.3721, 0.3403, 0.8904], ["O", 0.6189, 0.6815, 0.7143], ["O", 0.1453, 0.5819, 0.696], ["N", 0.1659, 0.3655, 0.6525], ["O", 0.7096, 0.5463, 0.7983], ["Sc", 0.1809, 0.7495, 0.8335], ["O", 0.6608, 0.1289, 0.9126], ["O", 0.8482, 0.9356, 0.8165], ["O", 0.1002, 0.7016, 0.7484], ["O", 0.1467, 0.7734, 0.8754], ["O", 0.7124, 0.5697, 0.8606], ["Sc", 0.0307, 0.472, 0.74], ["Sc", 0.6851, 0.5105, 0.9377], ["Sc", 0.495, 0.6587, 0.9365], ["N", 0.3231, 0.9998, 0.8305], ["N", 0.2219, 0.1768, 0.9058], ["O", 0.5376, 0.3403, 0.9075], ["Ge", 0.4945, 0.1813, 0.667], ["Ge", 0.2133, 0.0671, 0.8144], ["O", 0.1159, 0.5044, 0.8457], ["Ge", 0.3446, 0.0836, 0.7258], ["N", 0.3265, 0.1573, 0.6511], ["Sc", 0.5552, 0.9573, 0.8812], ["O", 0.9223, 0.8649, 0.6975], ["O", 0.8282, 0.4003, 0.8357], ["Sc", 0.7153, 0.7142, 0.6734], ["Sc", 0.8795, 0.7746, 0.7989], ["Ge", 0.799, 0.4835, 0.667], ["O", 0.9143, 0.1958, 0.8621], ["Sc", 0.7957, 0.8931, 0.7292], ["O", 0.2026, 0.4633, 0.7527], ["Ge", 0.5144, 0.09, 0.8215], ["O", 0.1081, 0.0491, 0.8458], ["O", 0.8589, 0.0276, 0.9117], ["O", 0.5087, 0.7615, 0.7692], ["N", 0.5927, 0.9829, 0.8064], ["O", 0.6562, 0.3322, 0.9628], ["O", 0.3402, 0.6598, 0.6504], ["Sc", 0.4086, 0.6259, 0.735], ["N", 0.5199, 0.5205, 0.6511], ["N", 0.6599, 0.3279, 0.6489], ["O", 0.9232, 0.2397, 0.8036], ["N", 0.5024, 0.2259, 0.7065], ["Ge", 0.9597, 0.3362, 0.838], ["O", 0.2124, 0.139, 0.7282], ["O", 0.8623, 0.7767, 0.7548], ["O", 0.833, 0.6472, 0.646], ["N", 0.7844, 0.0284, 0.7582], ["O", 0.9683, 0.33, 0.914], ["Ge", 0.793, 0.0487, 0.797], ["Ge", 0.4685, 0.7754, 0.8087], ["O", 0.8264, 0.1637, 0.9639], ["Ge", 0.9907, 0.4929, 0.9269], ["O", 0.3367, 0.1701, 0.9634], ["O", 0.6821, 0.8775, 0.8668], ["Ge", 0.2327, 0.8488, 0.7693], ["Sc", 0.6394, 0.3544, 0.8674], ["Sc", 0.9058, 0.0078, 0.8657], ["O", 0.5801, 0.2674, 0.8035], ["O", 0.4458, 0.7811, 0.9073], ["Sc", 0.1316, 0.9965, 0.6734], ["Sc", 0.9555, 0.7298, 0.723], ["O", 0.9631, 0.4796, 0.6493], ["Ge", 0.8293, 0.1613, 0.9256], ["Sc", 0.4881, 0.4366, 0.8062], ["N", 0.7844, 0.5431, 0.7028], ["Ge", 0.0528, 0.4125, 0.676], ["Ge", 0.7659, 0.4162, 0.799], ["O", 0.8674, 0.43, 0.7687], ["Sc", 0.2734, 0.6104, 0.8804], ["Sc", 0.5669, 0.9604, 0.7453], ["O", 0.1684, 0.8247, 0.9635], ["O", 0.5146, 0.5073, 0.9628], ["Sc", 0.5022, 0.1552, 0.9357], ["O", 0.2287, 0.9209, 0.7036], ["O", 0.8322, 0.6761, 0.9631], ["O", 0.4155, 0.798, 0.7161], ["O", 0.3599, 0.4565, 0.7039], ["N", 0.3931, 0.0087, 0.7571], ["N", 0.6712, 0.8479, 0.6495], ["Sc", 0.2416, 0.2984, 0.7551], ["O", 0.1614, 0.8337, 0.6494], ["O", 0.2751, 0.2369, 0.7966], ["Sc", 0.5595, 0.4518, 0.7181], ["O", 0.442, 0.3311, 0.853], ["O", 0.3494, 0.6771, 0.964], ["O", 0.1647, 0.6161, 0.9164], ["O", 0.4808, 0.9942, 0.9634], ["O", 0.823, 0.1596, 0.6484], ["O", 0.9661, 0.8694, 0.8917], ["Sc", 0.8524, 0.858, 0.9348], ["Sc", 0.5943, 0.6625, 0.8697], ["N", 0.393, 0.5168, 0.8928], ["O", 0.3914, 0.774, 0.8472], ["O", 0.8579, 0.5204, 0.9082], ["O", 0.997, 0.9999, 0.6458], ["O", 0.2829, 0.7496, 0.7943], ["N", 0.0223, 0.0108, 0.9607], ["O", 0.3673, 0.9946, 0.9074], ["O", 0.9472, 0.3213, 0.7061], ["O", 0.6932, 0.9954, 0.7044], ["O", 0.1189, 0.9181, 0.7867], ["Ge", 0.3528, 0.4895, 0.6656], ["O", 0.4576, 0.4383, 0.7581], ["Sc", 0.2937, 0.7885, 0.6815], ["Sc", 0.2012, 0.9866, 0.8818], ["Sc", 0.9248, 0.6811, 0.8739], ["O", 0.6749, 0.6741, 0.914], ["O", 0.9795, 0.496, 0.9647], ["O", 0.6701, 0.8264, 0.9621], ["Sc", 0.3098, 0.8186, 0.9372], ["Ge", 0.1774, 0.1674, 0.9453], ["N", 0.5043, 0.0089, 0.654], ["Ge", 0.6732, 0.0024, 0.6662], ["O", 0.4986, 0.6259, 0.8209], ["O", 0.9774, 0.7117, 0.8285], ["O", 0.5912, 0.1458, 0.8574]]}, "definitions": "The barrier for holes is the channel's valence edge less the insulator's, and that for electrons is the insulator's conduction edge less the channel's. By our own rule, the glass's valence edge passes over one filled level for every 20 anions, which in oxides usually puts it 0.2 to 0.7 eV under the highest, and with nitrogen can put it further. Its conduction edge passes over up to as many empty levels that are spread over fewer than ten atoms.", "run_times": ["r²SCAN and HSE06 on the channel's crystal (8 atoms): 8 s on 16 vCPUs (Intel Xeon).", "melt, quench and vibrations of the glass with PET-MAD, 6 runs (114 atoms): 2,421 to 2,830 s each on 4 vCPUs (AMD EPYC).", "r²SCAN relaxation of the glass in the DFT code, 6 runs (114 atoms): 245 to 804 s each on 16 vCPUs (AMD EPYC, Intel Xeon).", "levels of the glass in the DFT code, once with HSE06 and twice with dielectric-dependent PBE0, 6 runs (114 atoms): 308 to 1,534 s each on 16 vCPUs (AMD EPYC, Intel Xeon).", "melt and quench of the insulator on the channel with PET-MAD, 10 runs (286 atoms): 560 to 1,545 s each on 16 vCPUs (AMD EPYC, Intel Xeon).", "r²SCAN relaxation of the stack in the DFT code, 10 runs (382 atoms): 212 to 466 s each on 16 vCPUs (AMD EPYC, Intel Xeon)."]}